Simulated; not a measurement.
{"formula": "Na2MnSe2", "space_group": "Ibam", "property": "band gap", "method": {"name": "HSE06, without phonons or spin–orbit coupling", "program": "dft", "known_error": "In our tests on eight chalcogenides of divalent manganese, HSE06 missed the measured gap by 0.3 eV on average, and was about 1 eV too narrow in the one oxide."}, "notes": ["HSE06's band edges were sought on its k-mesh, at points where the ground state's bands lie at or near their edges, and where its own levels pointed to a narrower gap. So a place that symmetry doesn't fix is usually taken from those bands, and is only rough.", "Excitations within a partly filled d shell can absorb light far below this gap.", "Coordinates of k are in the reciprocal axes of the conventional cell.", "The remaining notes are on the crystal's structure and ground state.", "r²SCAN+rVV10 can choose the wrong magnetic order, or give one to a crystal that really has none."], "structure": {"cell": {"a": 6.757, "b": 11.708, "c": 5.946}, "sites": [["Na", "8j", 0.1523, 0.3591, 0], ["Mn", "4a", 0, 0, 0.25], ["Se", "8j", 0.2216, 0.1154, 0]], "relaxed_in": "r²SCAN+rVV10", "starting_structure": "a calculated one from the Alexandria database"}, "values": {"band_gap_eV": 3.01, "gap_type": "indirect", "valence_top_at": "near k = (0, 0, 0.48)", "conduction_bottom_at": "Γ", "least_direct_gap_eV": 3.15, "least_direct_gap_at": "Γ"}, "ground_state": {"method": "r²SCAN+rVV10", "program": "dft", "energy_above_hull_meV_per_atom": 0, "band_gap_eV": 2.47, "magnetic_order": "antiferromagnetic"}, "run_times": {"this_property": ["HSE06 single point with band energies (10 atoms, 32 k-points, bands at 6 k-points, spin-polarised): 36 s on 16 vCPUs (AMD EPYC)."]}}